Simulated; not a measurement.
{"formula": "BiCuCr2O8", "space_group": "I-4m2", "property": "relaxed structure and formation energy", "method": {"name": "r²SCAN+U (U = 1 eV on Cr)", "program": "dft", "known_error": "On oxides and halides with a U in our tests, it missed measured formation enthalpies by 0.03 eV per atom and volumes by 1% on average. Its competing phases and elements may have used any of our builds. Put on one zero, their energies agreed within 0.13 meV per atom in nine of ten, but about one magnetic run in fifty ended in another state."}, "notes": ["A learned potential took the relaxation's first steps, and DFT finished it. No distortion of lower symmetry was looked for, except any that an order of spins or orbitals brings, so the crystal may be unstable against one.", "The values with spin–orbit coupling rest on a further run, with no atom moved. All the others leave it out. In our tests on four compounds of Pb, formation energies lay 0.12 eV per atom below measured enthalpies on average without the coupling, and 0.03 below with it.", "The hull is built from a list of measured and predicted phases of these elements, in the same method. Most of those were relaxed by a learned potential and then loosely by DFT, which in a few left the potential's cell as it was.", "The energies of the metals with a U, and of O₂, F₂ and Cl₂, each have a shift that is fitted to measured formation enthalpies.", "A label such as Cr1 counts that element's sites, in the structure's order.", "The formation energy is relative to rhombohedral Bi, fcc Cu, Cr's fitted energy and O₂'s fitted energy.", "Our list of phases has no other structure of this formula, so none was compared.", "r²SCAN binds monovalent Cu in oxides too weakly against divalent Cu and the metal, by about 0.1 eV for each Cu atom in our test against measurement. So it makes Cu₂O unstable against CuO and Cu, though the real one is stable.", "In our tests on oxides, the gap in r²SCAN with a U missed measured ones by 0.5 eV on average, and was about as often too wide as too narrow."], "caution": "Some of these results are doubtful; see the notes after them.", "structure": {"cell": {"a": 7.009, "c": 6.338}, "sites": [["Bi", "2a", 0, 0, 0], ["Cu", "2c", 0, 0.5, 0.25], ["Cr", "2b", 0, 0, 0.5], ["Cr", "2d", 0, 0.5, 0.75], ["O", "8i", 0.1882, 0, 0.6612], ["O", "8i", 0.3158, 0, 0.0917]], "relaxed_in": "r²SCAN+U (U = 1 eV on Cr)", "before_relaxation": {"source": "a calculated one from the Alexandria database", "space_group": "I-4m2", "cell": {"a": 7.111, "c": 6.404}, "sites": [["Bi", "2a", 0, 0, 0], ["Cu", "2c", 0, 0.5, 0.25], ["Cr", "2b", 0, 0, 0.5], ["Cr", "2d", 0, 0.5, 0.75], ["O", "8i", 0.1883, 0, 0.6625], ["O", "8i", 0.3149, 0, 0.0917]]}}, "values": {"formation_energy_eV_per_atom": -1.434, "energy_above_hull_meV_per_atom": 96, "band_gap_eV": 0.5, "gap_is_direct": false, "least_direct_gap_eV": 0.51, "density_g_per_cm3": 5.38, "volume_Å3_per_atom": 12.98, "magnetic_order": "none", "formation_energy_with_spin_orbit_eV_per_atom": -1.386, "band_gap_with_spin_orbit_eV": 0.4, "least_direct_gap_with_spin_orbit_eV": 0.43, "dimensions_of_bonding": 3, "is_polar": false, "nearest_neighbours_Å": {"Cr–O": 1.64, "Cu–O": 2.26, "Bi–O": 2.29}, "neighbours": {"Bi": "8 O (4 at 2.29 and 4 at 2.52 Å)", "Cu": "8 O (4 at 2.26 and 4 at 2.52 Å) [distorted CuO₈ triangular dodecahedron]", "Cr1": "4 O at 1.67 Å [CrO₄ tetrahedron, angles 104 to 112°]", "Cr2": "4 O at 1.64 Å [CrO₄ tetrahedron, angles 104 to 112°]", "O1": "1 Cr at 1.67 Å, 1 Cu at 2.26 Å and 1 Bi at 2.52 Å", "O2": "1 Cr at 1.64 Å, 1 Bi at 2.29 Å and 1 Cu at 2.52 Å"}, "shortest_distances_of_other_pairs_Å": {"Bi–Cr": 3.17, "Cu–Cr": 3.17, "Bi–Cu": 3.85, "Cr–Cr": 3.85}, "lowest_mixture_of_other_formulas": [{"formula": "CuCrO4", "space_group": "Cmcm", "share_of_atoms": 0.5, "formation_energy_eV_per_atom": -1.363, "structure_is_from": "the Materials Project"}, {"formula": "Bi6Cr2O15", "space_group": "Ccc2", "share_of_atoms": 0.287, "formation_energy_eV_per_atom": -1.566, "structure_is_from": "the Materials Project"}, {"formula": "CrO2", "space_group": "P4_2/mnm", "share_of_atoms": 0.125, "formation_energy_eV_per_atom": -2.077, "structure_is_from": "the Materials Project"}, {"formula": "Bi2Cr4O15", "space_group": "P-1", "share_of_atoms": 0.087, "formation_energy_eV_per_atom": -1.592}], "energy_above_that_mixture_meV_per_atom": 96}, "notes_on_the_results": {"notes": ["With a gap as narrow as this crystal's, r²SCAN+U can put the wrong valley lowest, as it does in Ge.", "Through its 8 O, Bi shares edges with 4 Cu and 2 Cr, and corners with 4 Cr. Through its 8 O, Cu shares edges with 4 Bi and 2 Cr, and corners with 4 Cr. Through its 4 O, Cr1 shares edges with 2 Bi, and corners with 4 Cu. Through its 4 O, Cr2 shares edges with 2 Cu, and corners with 4 Bi.", "No lower state came from starting with parallel spins.", "Occupations of the d shells' natural orbitals, out of 1 for each spin, with U = 1 eV on Cr: Cr1, 0.44 × 2, 0.43 × 3 in both spins; Cr2, 0.44 × 3, 0.43, 0.42 in both spins.", "The band gap is indirect, from the zone-boundary point k = (1, 0, 0) to a point near k = (0.01, 0, 0.53). The least direct gap lies at a point near k = (0.01, 0, 0.53). Here k is in the reciprocal axes of the conventional cell.", "Spin–orbit coupling changes the gap by at most a third, and on average narrows the direct gaps by under a third of the least one, so the bands are taken not to be inverted by it."]}, "run_times": {"relaxation_and_ground_state": ["The learned potential PET-OMat, first guess at the structure, which DFT may not use (12 atoms): 9 s on 4 vCPUs (Intel Xeon).", "r²SCAN+U single point, 5 runs (12 atoms): from 11 s (72 k-points, light settings) to 30 s (256 k-points) on 4 vCPUs (AMD EPYC), summing to 1.7 min.", "r²SCAN+U relaxation (12 atoms, 5×5×5 k-mesh, 6 steps): 34 s on 4 vCPUs (AMD EPYC).", "r²SCAN+U single point with band energies (12 atoms, 256 k-points, bands at 96 k-points): 10 s on 16 vCPUs (AMD EPYC).", "r²SCAN+U single point with band energies, 2 runs (12 atoms, 256 k-points): 25 s (bands at 34 k-points) and 43 s (bands at 51 k-points) on 4 vCPUs.", "r²SCAN+U+SOC single point with band energies, 2 runs (12 atoms, 72 k-points): 21 s (bands at 10 k-points) and 36 s (with a search for the band edges over many further k-points) on 16 vCPUs (AMD EPYC).", "Together these used 32 vCPU-minutes."]}}